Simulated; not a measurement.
{"formula": "Pd7Cu2Au3", "space_group": "Fmmm", "property": "Mössbauer parameters", "of": {"nucleus": "197Au"}, "method": {"name": "r²SCAN", "program": "dft", "known_error": "Those of linear gold(I) were 11 to 38% too small, and those of square-planar gold(III) up to 1.9 mm/s off, most of all where the measured one is near zero."}, "notes": ["Spin–orbit coupling is left out, which can move the gradients at and beside Au. In our tests it moved some heavy elements' by next to nothing, and Bi's in Bi₂Se₃ by over half."], "values": {"sites": {"Au1": {"isomer_shift_mm_per_s": null, "quadrupole_splitting_mm_per_s": 0.46, "Vzz_1e21_V_per_m2": 4.31, "asymmetry": 0.22, "Vzz_axis": "along c (towards a neighbouring Cu)"}, "Au2": {"isomer_shift_mm_per_s": null, "quadrupole_splitting_mm_per_s": -0.6, "Vzz_1e21_V_per_m2": -5.36, "asymmetry": 0.58, "Vzz_axis": "along b"}}}, "structure": {"cell": {"a": 5.494, "b": 7.981, "c": 16.474}, "sites": [["Pd", "4a", 0, 0, 0], ["Pd", "8f", 0.25, 0.25, 0.25], ["Pd", "16j", 0.25, 0.25, 0.0852], ["Cu", "8i", 0, 0, 0.3338], ["Au", "4b", 0, 0, 0.5], ["Au", "8i", 0, 0, 0.1695]], "relaxed_in": "r²SCAN", "starting_structure": "a calculated one from the Alexandria database"}, "ground_state": {"method": "r²SCAN", "program": "dft", "energy_above_hull_meV_per_atom": 11, "magnetic_order": "none"}, "notes_on_the_results": {"notes": ["The parameters are for atoms at rest. Velocities are for the γ ray of 77.3 keV. The splitting has the sign of eQVzz, for the ground level's tabulated quadrupole moment Q of +547 mb (Stone, IAEA, INDC(NDS)-0833, 2021). A site's number counts its element's sites in the structure's order.", "At Au1 the isomer shift comes out as +1.15 mm/s.", "At Au2 the isomer shift comes out as +1.40 mm/s.", "By Löwdin's projections in the DFT code, Au1's d orbitals hold 9.73 electrons, and dxy + dx²−y² − (dxz + dyz)/2 − dz² is −0.01, with z along the axis of Vzz; Au2's d orbitals hold 9.72 electrons, and dxy + dx²−y² − (dxz + dyz)/2 − dz² is 0.00, with z along the axis of Vzz. These counts move charge from anions to cations, so they compare only between sites with like neighbours, and to about 0.03 electron. A positive imbalance makes Vzz more positive, but uneven p orbitals, which aren't counted, often outweigh it.", "The isomer shift is against a source in Pt, from the density at the nucleus by a straight line that is fitted to the measured shifts of 12 sites. It misses those by nearly a fifth of their range, so the shift isn't given as a value."]}, "run_times": {"this_property": ["r²SCAN single point with electric field gradients (12 atoms, 1,080 k-points): 55 s on 4 vCPUs (Intel Xeon).", "r²SCAN single point with electric field gradients on a coarser k-mesh as a check (12 atoms, 495 k-points): 37 s on 4 vCPUs (Intel Xeon).", "r²SCAN single point (12 atoms, 495 k-points): 62 s on 4 vCPUs (AMD EPYC).", "Together these used 10 vCPU-minutes."]}}